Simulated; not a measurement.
{"formula": "Ni2AuGa2", "space_group": "P4/mbm", "property": "electric field gradients and quadrupole couplings", "method": {"name": "r²SCAN", "program": "our DFT code", "known_error": "These runs use's own PAW data, which differ from the ground state's."}, "notes": ["The gradients are for atoms at rest. Vzz is the tensor's principal value of largest size. A coupling is the size of eQVzz/h, for the isotope's tabulated quadrupole moment Q (Stone, IAEA, INDC(NDS)-0833, 2021).", "Spin–orbit coupling is left out, which can move the gradients at and beside Au. In our tests it moved some heavy elements' by next to nothing, and Bi's in Bi₂Se₃ by over half."], "caution": "Some of these results are doubtful; see the notes after them.", "structure": {"cell": {"a": 6.931, "c": 2.767}, "sites": [["Ni", "4g", 0.1331, 0.6331, 0], ["Au", "2a", 0, 0, 0], ["Ga", "4h", 0.3374, 0.8374, 0.5]], "relaxed_in": "r²SCAN", "starting_structure": "a calculated one from the Alexandria database"}, "values": {"sites": {"Ni": {"Vzz_1e21_V_per_m2": -0.67, "asymmetry": 0.82, "isotope": "61Ni", "quadrupole_coupling_size_MHz": 2.62, "highest_NQR_line_MHz": 1.45}, "Au": {"Vzz_1e21_V_per_m2": 4.68, "asymmetry": 0.0, "Vzz_axis": "along c (towards a neighbouring Au)", "isotope": "197Au", "quadrupole_coupling_size_MHz": 61.9, "highest_NQR_line_MHz": 30.9}, "Ga": {"Vzz_1e21_V_per_m2": -7.02, "asymmetry": 0.91, "isotope": "69Ga", "quadrupole_coupling_size_MHz": 29.0, "highest_NQR_line_MHz": 16.4}}}, "ground_state": {"method": "r²SCAN", "program": "our DFT code", "energy_above_hull_meV_per_atom": 66, "magnetic_order": "none"}, "notes_on_the_results": {"notes": ["By Löwdin's projections in our DFT code, Au's d orbitals hold 9.64 electrons, and dxy + dx²−y² − (dxz + dyz)/2 − dz² is −0.04, with z along the axis of Vzz. These counts move charge from anions to cations, so they compare only between sites with like neighbours, and to about 0.03 electron. A positive imbalance makes Vzz more positive, but uneven p orbitals, which aren't counted, often outweigh it.", "The gradient at Au is less sure than the known error says. Those of linear gold(I) were 11 to 38% too small, and those of square-planar gold(III) up to 1.9 mm/s off, most of all where the measured one is near zero.", "The gradient at Ni is less sure than the known error says. In our repeats of gradients over 0.3 × 10²¹ V/m² that passed our other checks, our DFT code's and VASP's sizes differed by over a quarter at 17 of 48 sites of Ni, against 4% of the sites of most other elements.", "At Ni and Ga, a coarser mesh of k-points may change the gradient by up to a quarter, or by 0.04 × 10²¹ V/m² where it is small.", "Where the asymmetry is near 1, Vzz's sign and axis say little."]}, "run_times": {"this_property": ["Our DFT code, r²SCAN single point with electric field gradients (10 atoms, 2,940 k-points): 2.5 min on 4 vCPUs (Intel Xeon).", "Our DFT code, r²SCAN single point with electric field gradients on a coarser k-mesh as a check (10 atoms, 1,372 k-points): 20 s on 4 vCPUs (Intel Xeon).", "Our DFT code, r²SCAN single point (10 atoms, 648 k-points): 32 s on 4 vCPUs (AMD EPYC).", "Together these used 13 vCPU-minutes."]}}